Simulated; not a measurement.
{"formula": "CaLaAl3O7", "space_group": "P2_1", "property": "surface energy and band edges", "of": {"face": "(1 0 -1)", "termination": "O, with CaAlO at 0.58 Å beneath it as cut"}, "method": {"name": "r²SCAN on a slab, with HSE06 for the band edges that are marked so", "program": "dft", "known_error": "In our tests on ten faces, ionisation energies were on average 0.4 eV off in HSE06 and 0.8 in r²SCAN, and up to 1.1 and 1.7 too low (MgO), and seven faces' affinities 0.3 and 0.4 eV off on average, and up to 0.9 and 1.2; the surface energy is untested."}, "notes": ["The band edges are the crystal's own, and leave out the face's states in the gap.", "The cut isn't flat, but goes round some atoms.", "The cut breaks 8.2 La–O (2.46 to 2.78 Å), 5.5 Ca–O (2.41 Å) and 2.7 Al–O (1.78 Å) bonds per nm², besides 5.5 Ca–O (3.05 to 3.06 Å) contacts, for the two new faces together.", "The slab is bare and stoichiometric. A learned potential (PET-OMat) chose its cut and starting positions, from which r²SCAN relaxed it, with its middle held. A reconstruction may have been missed.", "The remaining notes are on the crystal's structure and ground state.", "The gap in r²SCAN is typically 20 to 30% too narrow, by our tests."], "structure": {"cell": {"a": 5.158, "b": 7.807, "c": 7.796, "beta": 90.33}, "sites": [["Ca", "2a", 0.0209, 0, 0.4196], ["La", "2a", 0.0043, 0.6762, 0.0959], ["Al", "2a", 0.4636, 0.194, 0.5991], ["Al", "2a", 0.4579, 0.4813, 0.8853], ["Al", "2a", 0.5007, 0.8364, 0.757], ["O", "2a", 0.2064, 0.9734, 0.1057], ["O", "2a", 0.2004, 0.6922, 0.3877], ["O", "2a", 0.3109, 1.0043, 0.6728], ["O", "2a", 0.298, 0.4148, 0.0762], ["O", "2a", 0.3174, 0.233, 0.4002], ["O", "2a", 0.3061, 0.6799, 0.8534], ["O", "2a", 0.3183, 0.3487, 0.7311]], "relaxed_in": "r²SCAN", "starting_structure": "a calculated one from the Materials Project", "slab": {"atoms": 120, "thickness_A": 21.6, "surface_cell": {"a": 7.81, "b": 9.32, "gamma": 90.0}}}, "values": {"surface_energy_J_per_m2": 1.08, "ionisation_energy_eV": 6.91, "electron_affinity_eV": 1.9, "ionisation_energy_hse06_eV": 7.66, "electron_affinity_hse06_eV": 1.66, "gap_at_face_eV": 4.16, "filled_surface_states_above_valence_top_eV": 0.72, "empty_surface_states_below_conduction_bottom_eV": 0.13, "tensile_surface_stress_averaged_over_directions_N_per_m": 0.1, "outer_atoms_move_out_from_slab_middle_A": {"O": -0.14}}, "ground_state": {"method": "r²SCAN", "program": "dft", "energy_above_hull_meV_per_atom": 10, "magnetic_order": "none"}, "notes_on_the_results": {"notes": ["Relaxing forms new Al–O bonds of 1.92 Å in place of severed ones."]}, "run_times": {"this_property": ["The learned potential PET-OMat, first guess at the structure, which DFT may not use (24 atoms): 9 s on 4 vCPUs (Intel Xeon).", "The learned potential PET-OMat, screening and relaxations of candidate slabs, 4 runs (at most 128 atoms): from 84 s (1 face) to 10 min (14 faces) on 16 vCPUs, summing to 21 min.", "r²SCAN relaxation in a fixed cell, 2 runs (cell with vacuum): 70 s (48 atoms, 9 k-points, 6 steps) and 2.6 min (72 atoms, 6 k-points, 5 steps) on 4 vCPUs (Intel Xeon 6975P-C).", "r²SCAN relaxation in a fixed cell, 6 runs (cell with vacuum): from 24 s (48 atoms, 12 k-points, 6 steps) to 90 s (120 atoms, 6 k-points, 6 steps) on 16 vCPUs, summing to 4.3 min.", "r²SCAN single point, 9 runs: from 18 s (24 atoms, 54 k-points) to 2.7 min (72 atoms, 9 k-points, cell with vacuum) on 4 vCPUs, summing to 6.6 min.", "r²SCAN single point, 12 runs: from 15 s (48 atoms, 12 k-points, cell with vacuum) to 4.0 min (72 atoms, 77 k-points, cell with vacuum) on 16 vCPUs, summing to 11 min.", "r²SCAN single point with band energies, 4 runs (cell with vacuum): from 50 s (72 atoms, 9 k-points, bands at 16 k-points) to 93 s (120 atoms, 9 k-points, bands at 14 k-points) on 16 vCPUs (AMD EPYC), summing to 4.2 min.", "r²SCAN single point with band energies, 2 runs (24 atoms, bands at 1 k-point): 11 s (16 k-points) and 14 s (24 k-points) on 4 vCPUs (AMD EPYC).", "HSE06 single point, 5 runs: from 17 s (24 atoms, 16 k-points) to 90 s (72 atoms, 4 k-points, cell with vacuum) on 16 vCPUs (AMD EPYC), summing to 4.2 min.", "Together these used 13 vCPU-hours.", "These runs were for 6 cuts of its faces together."]}}